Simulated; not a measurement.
{"formula": "Sb2Te3", "space_group": "R-3m", "property": "a dopant's or impurity's charge states, levels and formation energy", "of": {"defect": "Ti on Sb's site"}, "series": ["Guests on Sb's site in Sb2Te3 (R-3m)", "Ti on Sb's site in different crystals"], "results": {"r²SCAN+rVV10": {"method": {"name": "r²SCAN+rVV10 supercell at one k-point, searched from several starting structures in PBEsol, corrected for its size, and set against HSE06's band edges, with the energies of the states that are stable or nearly so from a larger supercell of 95 atoms at four k-points", "program": "VASP 6.6.1 for the supercells and the alignment of the band edges, and our DFT code for the host's permittivities, gap in HSE06 and competing phases, with our own scripts for the search, the relaxations and the size correction", "known_error": "As it's run here, against 45 measured levels of 3d metals on a site (19 in Si or Ge), this method was 0.21 eV off on average, or 17% of the gap (101% at worst), and mostly too high, where guessing mid-gap is 24% off. Any that it didn't find in the gap (8) count as at its edge. That missed our pass mark, since it often mistook the change from one guest to another. As it's run here, 30 levels of 3d metals were 0.19 eV from measured ones on average, or 22% of their mean depth, and mostly too high. Any that it didn't find in the gap (1) count as at its edge. For impurities of all sorts it missed our pass mark in Ge, since it lacked over a fifth of the levels and it often mistook the change from one guest to another: 29 levels were 24% of the gap off on average, and mostly too high. The tests of the method as it's run here weren't blind: the calculation, and our rules for which values count, were refined after results on those cases had been seen, though nothing was fitted to them. With earlier builds and no larger supercell, a blind test passed our mark on 28 levels of Ti to Cu, nearly all in tetrahedral semiconductors, whose depths were 0.18 eV from measured ones on average (21% of the mean depth), though both in gaps of over 3.5 eV were 0.8 eV too high. Formation energies were checked only for 8 interstitial 3d metals in Si, and were 0.43 eV (16%) from measured ones on average, and mostly too low.", "formation_energies": "They are VASP's, all lowered by 0.03 eV, which is our DFT code's difference from it on single points at a charge of +1, each with its own elements. That is because VASP's PAW files here are lighter."}, "values": {"host_band_gap_in_HSE06_eV": 0.43, "stable_charges": [1, 0], "further_charges_may_be_stable": true, "transition_levels": [{"charges": "+1/0", "above_valence_band_eV": 0.22, "below_conduction_band_eV": 0.21}], "formation_energy_with_fermi_level_at_valence_band_top_eV": {"+1": 0.34, "0": 0.56, "-1": 1.08}, "formation_energy_with_fermi_level_in_mid_gap_eV": 0.55, "growth_for_these_energies": {"favours_the_defect": "most", "chemical_potentials_from_elements_at_0_K_eV": {"Ti": -2.06, "Sb": 0.0}, "in_equilibrium_with": ["elemental Sb", "solid TiTe₂ from the Materials Project"]}, "unpaired_electrons": {"+1": 0, "0": 1}, "capture_of_a_carrier": {"check_of_the_relaxation_energy": {"method": "r²SCAN+rVV10 in VASP, on its own structures, corrected for each cell's size", "in_the_first_supercell_at_one_k_point_eV": 0.1, "in_95_atoms_with_four_k_points_eV": 0.1}, "charge_before": 0, "captures": "hole", "zero_phonon_line_eV": 0.22, "relaxation_energy_eV": 0.1, "mean_phonon_energy_meV": null, "huang_rhys_factor": null, "classical_barrier_to_nonradiative_capture_eV": null, "emission_peak_if_radiative_eV": null, "emission_width_at_300_K_eV": null}}, "bader_charges": {"method": "Bader's partition of r²SCAN+rVV10's density in our DFT code, on VASP's structures and spins, in units of e. They are usually much smaller than formal charges.", "by_the_cell's_charge": {"+1": {"guest": 1.51, "atom_that_it_replaces": 0.59, "nearest_neighbours": [{"element": "Te", "count": 6, "mean_charge": -0.55, "in_the_perfect_crystal": -0.42}]}, "0": {"guest": 1.41, "atom_that_it_replaces": 0.59, "nearest_neighbours": [{"element": "Te", "count": 6, "mean_charge": -0.57, "in_the_perfect_crystal": -0.42}]}}}, "second_code": {"method": "Our DFT code repeated the stable states in r²SCAN+rVV10 as single points on VASP's structures and spins, with its own PAW files and its own energies of the elements. It then searched each for a lower electronic state, with the spin free and the atoms held. The structures, the band edges, any change in a larger supercell and any hydrogen-like estimate are taken from the first calculation, so those aren't checked.", "levels_above_valence_band": {"(+1/0)": {"VASP_eV": 0.22, "dft_eV": 0.2, "difference_as_percent_of_the_gap": -3.9}}, "formation_energy_from_the_elements_in_mid_gap": {"VASP_eV": -1.48, "dft_eV": -1.51, "difference_as_percent": -2.0}, "search_by_charge": {"+1": "It found no state more than 0.05 eV lower.", "0": "It found no state more than 0.05 eV lower."}}}, "HSE06": {"method": {"name": "HSE06 supercell at one k-point, with the atoms relaxed from where r²SCAN+rVV10 left them after a search in PBEsol, and corrected for its size, with r²SCAN+rVV10's changes of energy in a larger supercell of 95 atoms at four k-points", "program": "Our DFT code, after the semilocal runs in VASP 6.6.1, with our own scripts for the search, the relaxations and the size correction", "known_error": "As it's run here, against 45 measured levels of 3d metals on a site (19 in Si or Ge), this method was 0.18 eV off on average, or 16% of the gap (101% at worst), where guessing mid-gap is 24% off. Any that it didn't find in the gap (7) count as at its edge. That missed our pass mark, since it often mistook the change from one guest to another. As it's run here, 30 levels of 3d metals were 0.18 eV from measured ones on average, or 21% of their mean depth. Any that it didn't find in the gap (5) count as at its edge. For impurities of all sorts it missed our pass mark in Ge, since it lacked over a fifth of the levels and it often mistook the change from one guest to another: 30 levels were 24% of the gap off on average, and mostly too high. The tests of the method as it's run here weren't blind: the calculation, and our rules for which values count, were refined after results on those cases had been seen, though nothing was fitted to them."}, "values": {"host_band_gap_eV": 0.47, "stable_charges": [0], "further_charges_may_be_stable": true, "transition_levels": []}}, "DD-RSH-CAM": {"method": {"name": "DD-RSH-CAM supercell at one k-point, with the atoms relaxed from where r²SCAN+rVV10 left them after a search in PBEsol, and corrected for its size, with r²SCAN+rVV10's changes of energy in a larger supercell of 95 atoms at four k-points", "program": "Our DFT code, after the semilocal runs in VASP 6.6.1, with our own scripts for the search, the relaxations and the size correction", "known_error": "As it's run here, against 42 measured levels of 3d metals on a site (19 in Si or Ge), this method was 0.23 eV off on average, or 19% of the gap (89% at worst), where guessing mid-gap is 24% off. Any that it didn't find in the gap (7) count as at its edge. That missed our pass mark, since it often mistook the change from one guest to another. It gave no value for 3 more. As it's run here, 27 levels of 3d metals were 0.44 eV from measured ones on average, or 51% of their mean depth. We count that as a miss. Any that it didn't find in the gap (7) count as at its edge. It gave no value for 3 more, which may be the harder ones. For impurities of all sorts it missed our pass mark in Ge, since it lacked over a fifth of the levels and it often mistook the change from one guest to another: 30 levels were 23% of the gap off on average, and mostly too high. The tests of the method as it's run here weren't blind: the calculation, and our rules for which values count, were refined after results on those cases had been seen, though nothing was fitted to them."}, "values": {"host_band_gap_eV": 0.28, "stable_charges": [0], "further_charges_may_be_stable": true, "transition_levels": []}}}, "agreement": "The functionals r²SCAN+rVV10, HSE06 and DD-RSH-CAM disagree on whether this defect can turn positive (a donor level): in r²SCAN+rVV10 it is stable at a charge of +1 and 0; in HSE06 and DD-RSH-CAM at 0. A level counts here however deep it is, and needn't dope the crystal. Further charges may be stable in each. No level has a value in two of them. These results aren't independent: the hybrids start from r²SCAN+rVV10's structures and spins, or from each other's, and try no other charge, and r²SCAN+rVV10 takes HSE06's band edges.", "formation_energy_from_the_elements_in_mid_gap": {"about": "The guest comes from its element at 0 K, and any atom that it replaces returns to its own, so no compound limits their chemical potentials. The Fermi level is in the middle of HSE06's gap, and each method has its own lowest charge there. The elements have r²SCAN's structures and magnetic orders in each method, but for weak moments and moves worth under 0.05 eV, and any change that r²SCAN found in a larger supercell is added in each. Unless it's noted otherwise, the r²SCAN and rev-vdW-DF2 values are VASP's, shifted by our DFT code's difference from it on single points in r²SCAN. The HSE06 value comes from the same code and supercells as its levels, with no dispersion forces. The rev-vdW-DF2 value comes from single points in VASP on r²SCAN's structures and spins, at each charge within 0.5 eV of the lowest in r²SCAN. HSE06's and rev-vdW-DF2's formation energies haven't been checked against measurements. The charge in mid-gap is +1 in r²SCAN+rVV10, 0 in HSE06, +1 in rev-vdW-DF2. HSE06's value rests on elemental Ti, and a hybrid is poorly suited to a metal with partly filled d bands.", "r²SCAN+rVV10": {"program": "VASP, shifted towards our DFT code", "charge": 1, "energy_eV": -1.51}, "HSE06": {"program": "our DFT code", "charge": 0, "energy_eV": -1.89, "by_charge_with_fermi_level_at_valence_band_top_eV": {"0": -1.89}}, "rev-vdW-DF2": {"program": "VASP, shifted towards our DFT code", "charge": 1, "energy_eV": -1.16}, "agreement": {"on_the_sign": "they agree", "spread_eV": 0.73, "spread_as_percent_of_the_mean_size": 48}}, "explaining_quantities": {"about": "These are for the first supercell, and the charges that came out stable, except those whose energy is only an estimate. Each functional relaxes from the last one's structure, and stops once it's predicted to gain under 8 meV more (16 in r²SCAN, after its first step), so distances may be a few hundredths of an Å off its own minimum, or still the last one's. One k-point can split bonds that should be equal, by as much as 6% for a soft centre in a narrow gap, and so a splitting of that size doesn't show a real distortion. A guest's move off its site may be false too. Orbitals are Kohn–Sham ones at the supercell's one k-point, which misses the band edges, and count from that functional's own valence-band top with no correction for the cell's charge, so they aren't transition levels. The nearest atoms needn't all be bonded.", "host_band_edges_on_r²SCAN+rVV10's_structure_with_the_mean_potentials_aligned": {"r²SCAN+rVV10": {"valence_band_top_eV": 0.0, "conduction_band_bottom_eV": 0.26}, "HSE06": {"valence_band_top_eV": -0.16, "conduction_band_bottom_eV": 0.27}}, "host_static_permittivity_in_r²SCAN_principal_values": [32.1, 232.4, 232.4], "r²SCAN+rVV10": {"moments_and_shares": "within VASP's atomic spheres", "nearest_atoms_of_the_replaced_atom_Å": {"Te": [2.98, 3.01, 3.02, 3.16, 3.17, 3.17]}, "by_charge": {"+1": {"nearest_atoms_Å": {"Te": [2.82, 2.82, 2.83, 2.84, 2.86, 2.86]}, "guest_off_its_site_Å": 0.23, "largest_move_of_a_host_atom_Å": 0.35, "the_cell's_moment_μB": 0, "highest_filled_orbital": {"eV": -0.38, "percent_on_the_guest": 10}, "lowest_empty_orbital": {"eV": 0.31, "percent_on_the_guest": 56}}, "0": {"nearest_atoms_Å": {"Te": [2.83, 2.85, 2.87, 2.89, 2.89, 2.92]}, "guest_off_its_site_Å": 0.22, "largest_move_of_a_host_atom_Å": 0.32, "the_cell's_moment_μB": 1, "moment_on_the_guest_μB": 0.94, "highest_filled_orbital": {"eV": -0.13, "percent_on_the_guest": 75}, "lowest_empty_orbital": {"eV": 0.35, "percent_on_the_guest": 30}}}}, "HSE06": {"moments_and_shares": "Hirshfeld's and Voronoi's, in our DFT code", "nearest_atoms_of_the_replaced_atom_Å": {"Te": [2.97, 3.0, 3.0, 3.15, 3.16, 3.16]}, "by_charge": {"0": {"nearest_atoms_Å": {"Te": [2.86, 2.87, 2.87, 2.87, 2.88, 2.91]}, "guest_off_its_site_Å": 0.23, "largest_move_of_a_host_atom_Å": 0.28, "the_cell's_moment_μB": 1, "moment_on_the_guest_μB": 0.99, "highest_filled_orbital": {"eV": -0.34, "percent_on_the_guest": 2}, "lowest_empty_orbital": {"eV": 0.66, "percent_on_the_guest": 4}}}}, "DD-RSH-CAM": {"moments_and_shares": "Hirshfeld's and Voronoi's, in our DFT code", "nearest_atoms_of_the_replaced_atom_Å": {"Te": [2.97, 3.0, 3.01, 3.16, 3.17, 3.17]}, "by_charge": {"0": {"nearest_atoms_Å": {"Te": [2.86, 2.87, 2.89, 2.89, 2.89, 2.92]}, "guest_off_its_site_Å": 0.24, "largest_move_of_a_host_atom_Å": 0.29, "the_cell's_moment_μB": 1, "moment_on_the_guest_μB": 1.01, "highest_filled_orbital": {"eV": -0.35, "percent_on_the_guest": 2}, "lowest_empty_orbital": {"eV": 0.48, "percent_on_the_guest": 3}}}}}, "structure": {"host": {"relaxed_in": "r²SCAN+rVV10", "relaxed_by": "our DFT code", "cell": {"a": 4.286, "c": 30.922}, "sites": [["Sb", "6c", 0, 0, 0.3973], ["Te", "3a", 0, 0, 0], ["Te", "6c", 0, 0, 0.2145]], "starting_structure": "a measured one from the Crystallography Open Database"}, "defect_in_r²SCAN+rVV10": {"supercell_vectors_Å": [[10.716, -3.712, 0.0], [-4.286, 2.475, -10.307], [0.0, 14.849, 0.0]], "the_16_nearest_atoms_from_the_guest_by_charge_Å": {"+1": [["Te", -0.04, 2.24, 1.71], ["Te", 1.93, -1.12, 1.73], ["Te", -1.96, -1.13, 1.7], ["Te", 2.01, 1.18, -1.63], ["Te", -2.01, 1.17, -1.66], ["Te", 0.03, -2.32, -1.68], ["Sb", -2.08, -3.71, 0.19], ["Sb", 4.25, 0.01, 0.26], ["Sb", -4.26, 0.03, 0.19], ["Sb", 2.14, 3.71, 0.25], ["Sb", 2.15, -3.72, 0.21], ["Sb", -2.17, 3.72, 0.24], ["Sb", -2.14, -1.22, -3.79], ["Sb", 0.0, 2.5, -3.77], ["Sb", 2.16, -1.22, -3.81], ["Te", -4.27, -2.44, -1.77]], "0": [["Te", -0.01, 2.25, 1.72], ["Te", 1.96, -1.14, 1.73], ["Te", -1.98, -1.16, 1.72], ["Te", -2.03, 1.17, -1.7], ["Te", 2.04, 1.19, -1.67], ["Te", 0.02, -2.36, -1.72], ["Sb", -4.24, 0.0, 0.18], ["Sb", 4.24, 0.0, 0.23], ["Sb", -2.1, -3.7, 0.2], ["Sb", -2.14, 3.69, 0.24], ["Sb", 2.15, 3.69, 0.24], ["Sb", 2.15, -3.72, 0.19], ["Sb", 0.01, 2.49, -3.77], ["Sb", 2.16, -1.24, -3.78], ["Sb", -2.12, -1.25, -3.82], ["Te", 0.02, 4.94, -1.75]]}}}, "notes": {"on all the methods": ["Charges from +1 to −1 were calculated, in a supercell of 50 atoms whose images lie 11.3 Å apart. There, at one mean-value k-point, away from Γ, VASP relaxed 26 defect structures with PBEsol, and then, with r²SCAN+rVV10, the best at each charge that the defect held. A relaxation stops, often at its first step in the second functional, once it is predicted to gain under 4 meV more in the first or 8 meV in the second (16 after its first step), and that gain is counted. One that runs out of steps may have up to 50 meV left. The size correction (after Kumagai and Oba) uses a static permittivity of 32 to over 200 by axis. Across a direct gap of only 0.29 eV that permittivity may be too large, and so the correction too small. It may also be unconverged. Of the structures in PBEsol, 12 began from random distortions, at charges of +1, 0 and −1. Where PBEsol left other forms near the best there, the lowest few were relaxed in r²SCAN+rVV10 too. That stage found no clearly lower state that is counted.", "Only the nearest neighbours are listed, so longer bonds may be left out.", "Every value leaves out spin–orbit coupling, which in r²SCAN+rVV10 narrows the host's gap by 0.16 eV (59%).", "The host was relaxed with its symmetry kept. On a coarser k-mesh that both codes took, VASP's gap with the supercell's PAW files differs from our DFT code's in HSE06 by −0.080 eV (−18.4%), and in DD-RSH-CAM by −0.078 eV (−27.9%). The conduction-band bottom is set by our DFT code's gap, so depths below it from VASP's cells would change by as much against VASP's own.", "DD-RSH-CAM's share of exact exchange comes from the electronic permittivity in r²SCAN, and wasn't made self-consistent. Fitted to the screening in the random-phase approximation on r²SCAN's bands, its inverse range is 1.18 Å⁻¹.", "Spin–orbit coupling closes the host's gap in r²SCAN, or nearly does, and may invert its bands, so that gap's change may understate how far the edges move.", "The search can still miss a lower structure. In 91 settled defects of a random sample, twelve further random starting structures at each charge that they held lowered the least energy at some Fermi level by over 0.1 eV in 11, in r²SCAN's first supercell. The median of those falls was 0.4 eV (17% of the gap), and the largest 1.9 eV. Counting unstable charges too, 27 of 424 states fell by over 0.1 eV. This record's values include no such further random structures.", "To scale any error here, 0.1 eV is 23% of this crystal's gap in HSE06. The tests and other runs of ours that the methods' notes cite mostly used earlier builds of the programs."], "on r²SCAN+rVV10": ["Aligned by the mean electrostatic potential, HSE06's valence-band top lies 0.16 eV below r²SCAN+rVV10's, and its conduction-band bottom 0.02 eV above r²SCAN+rVV10's, whose gap is 0.26 eV with the supercell's settings. Unless it is said below, a deep level stays put while those edges move, so its depth changes by that edge's shift.", "With r²SCAN+rVV10, VASP also relaxed the states that are stable or nearly so in a larger supercell, of 95 atoms whose images lie 14.9 Å apart, and corrected them likewise. That changed their energies by +0.07 eV at +1, +0.09 eV at 0 and +0.12 eV at −1. In that cell they and the perfect crystal were last relaxed with four k-points in place of one, which by itself changed their energies by up to 0.21 eV, except that a state with a trapped or a widely spread carrier kept one, and takes that change from a state without it. The results include those changes, while the structures and the relaxation that follows a capture are the first cell's. Any other charge takes the change of the nearest one that was repeated. Counting from the valence-band top, the first cell alone gave (+1/0) at 0.20 eV.", "No negative state was found to be stable in the gap (though the crossing (0/−1) lies only 0.09 eV inside the conduction band).", "At a charge of +1, it has 6 Te at 2.82 to 2.86 Å, where Sb had 6 Te at 3.00 to 3.17 Å. At a charge of 0, with one unpaired electron and 77% of the atoms' spin on one Ti, it has 6 Te at 2.83 to 2.92 Å, where Sb had 6 Te at 3.00 to 3.17 Å.", "At a charge of 0 the defect can capture a hole from the valence-band top, which frees 0.22 eV. The atoms then move, by 1.7 amu^½ Å in mass-weighted distance, and give 0.10 eV to phonons, so the emission peaks at 0.12 eV. Of that relaxation, 0.04 eV is the correction for the cell's size, mostly for the ions' polarisation beyond it. The motion and its forces are only those within the cell. They relax too little within the cell for the phonons' energy to be told from noise, but by a classical estimate the band is 0.17 eV wide at half its height at 300 K. As it came, that energy is 14 meV, for a Huang–Rhys factor of 7.0, which is only for information. The two states' parabolas cross 0.04 eV up, which is the classical barrier to capture without light. Any error in HSE06's gap passes into these energies. This isn't the light of a transition within Ti's own d or f shells, which wasn't calculated. With so little relaxation the barrier can't be told from noise either. By these energies so much of what the capture frees goes to phonons that it would hardly give light, so its peak and width are only for information. In our tests of an earlier version of this method in GaN, emission peaks were 0.15 to 0.9 eV too low, or 4 to 26% of its gap.", "Where Ti has a partly filled d or f shell, its levels are less sure, since r²SCAN misplaces such a shell. At a charge of −1 the extra electrons spread widely from each of the search's usual starting structures that settled in PBEsol, whose conduction band lies too low. So four distorted starting structures were relaxed again at a k-point where that band lies 0.31 eV higher. None gave a settled structure with those electrons localised in the gap. A DX centre isn't ruled out.", "At a charge of −1, where it isn't stable, the last carriers may be the band's own, which only so small a cell holds near the defect.", "The chemical potentials rest on energies at 0 K in r²SCAN+rVV10, by our DFT code, of the elements, the host and any competing phases, each relaxed within its symmetry and searched for lower magnetic states in small cells. Those phases were picked from lists of known and predicted crystals by earlier calculations and learned potentials' estimates, so one may have been missed. Unmeasured cells that seem to be only the host with a little of the guest weren't counted."], "on HSE06": ["Our DFT code then relaxed the perfect cell and three of the defect's structures in HSE06, on the same lattice but without dispersion forces. The perfect cell's atoms moved by up to 0.04 Å, which gained 0.04 eV, and the defect's structures were given the same moves beforehand. The valence-band top and the gap of 0.47 eV are HSE06's by our DFT code for the crystal's own cell, whose atoms were relaxed likewise, but on a k-mesh and with its symmetry kept. That widened the gap by 0.04 eV.", "At each structure's end our DFT code searched for a lower electronic state, with the net spin free. The atoms were held in that search, so it can miss a state that is lower only once they have moved. For the states that count it found none more than 0.03 eV lower.", "With r²SCAN+rVV10, VASP also relaxed the states that are stable or nearly so in a larger supercell, of 95 atoms whose images lie 14.9 Å apart, and corrected them likewise. That changed their energies by +0.07 eV at +1, +0.09 eV at 0 and +0.12 eV at −1. In that cell they and the perfect crystal were last relaxed with four k-points in place of one, which by itself changed their energies by up to 0.21 eV, except that a state with a trapped or a widely spread carrier kept one, and takes that change from a state without it. HSE06 wasn't run in that cell, and its energies at those charges are given the same changes. Any other charge takes the change of the nearest one that was repeated.", "The defect is neutral at every Fermi level, with no level found in the gap. No positive state was found to be stable in the gap (though the crossing (+1/0) lies only 0.07 eV inside the valence band). No negative state was found to be stable in the gap (though the crossing (0/−1) lies only 0.05 eV inside the conduction band).", "Counting from the valence-band top, the study from r²SCAN+rVV10's energies, in HSE06's gap of 0.43 eV on r²SCAN's structure, has (+1/0) at 0.22 eV.", "At a charge of 0, with one unpaired electron and 87% of the atoms' spin on one Ti, it has 6 Te at 2.86 to 2.91 Å, where Sb had 6 Te at 2.99 to 3.16 Å.", "The defect's own relaxation in HSE06 gained 0.02 eV at +1, 0.03 eV at 0 and 0.10 eV at −1.", "Where Ti has a partly filled d or f shell, its levels are less sure, since its starting structures and spins come from semilocal functionals, and a hybrid too can misplace such a shell. At a charge of −1 the extra electrons spread widely from each of the search's usual starting structures that settled in PBEsol, whose conduction band lies too low. So four distorted starting structures were relaxed again at a k-point where that band lies 0.31 eV higher. None gave a settled structure with those electrons localised in the gap. A DX centre isn't ruled out."], "on DD-RSH-CAM": ["Our DFT code then relaxed the perfect cell and three of the defect's structures in DD-RSH-CAM, on the same lattice but without dispersion forces. The perfect cell's atoms moved by up to 0.01 Å, which gained 0.00 eV, and the defect's structures were given the same moves beforehand. The valence-band top and the gap of 0.28 eV are DD-RSH-CAM's by our DFT code for the crystal's own cell, whose atoms were relaxed likewise, but on a k-mesh and with its symmetry kept. That hardly changed the gap. DD-RSH-CAM's share of exact exchange falls from 100% at short range to 3% at long range, which is the inverse of the crystal's electronic permittivity, and is half way between at 0.4 Å.", "At each structure's end our DFT code searched for a lower electronic state, with the net spin free. The atoms were held in that search, so it can miss a state that is lower only once they have moved. For the states that count it found none more than 0.03 eV lower.", "With r²SCAN+rVV10, VASP also relaxed the states that are stable or nearly so in a larger supercell, of 95 atoms whose images lie 14.9 Å apart, and corrected them likewise. That changed their energies by +0.07 eV at +1, +0.09 eV at 0 and +0.12 eV at −1. In that cell they and the perfect crystal were last relaxed with four k-points in place of one, which by itself changed their energies by up to 0.21 eV, except that a state with a trapped or a widely spread carrier kept one, and takes that change from a state without it. DD-RSH-CAM wasn't run in that cell, and its energies at those charges are given the same changes. Any other charge takes the change of the nearest one that was repeated.", "The defect is neutral at every Fermi level, with no level found in the gap. No positive state was found to be stable in the gap (though the crossing (+1/0) lies only 0.32 eV inside the valence band). No negative state was found to be stable in the gap (though the crossing (0/−1) lies only 0.05 eV inside the conduction band).", "Counting from the valence-band top, the study from r²SCAN+rVV10's energies, in HSE06's gap of 0.4 eV, has (+1/0) at 0.22 eV. That puts (+1/0) 0.21 eV below HSE06's conduction-band bottom.", "At a charge of 0, with one unpaired electron and 89% of the atoms' spin on one Ti, it has 6 Te at 2.86 to 2.92 Å, where Sb had 6 Te at 2.99 to 3.17 Å.", "The defect's own relaxation in DD-RSH-CAM gained 0.02 eV at +1, 0.02 eV at 0 and 0.12 eV at −1.", "Where Ti has a partly filled d or f shell, its levels are less sure, since its starting structures and spins come from semilocal functionals, and a hybrid too can misplace such a shell. At a charge of −1 the extra electrons spread widely from each of the search's usual starting structures that settled in PBEsol, whose conduction band lies too low. So four distorted starting structures were relaxed again at a k-point where that band lies 0.31 eV higher. None gave a settled structure with those electrons localised in the gap. A DX centre isn't ruled out."]}, "run_times": ["HSE06 single point, with a search for lower states, in our DFT code (50 atoms): 270 s on 8 vCPUs (AMD EPYC).", "HSE06 relaxation, with a search for lower states, in our DFT code, 4 runs (50 atoms): 477 to 3,206 s each on 8 vCPUs (Intel Xeon).", "HSE06 band edges of the host in our DFT code, 2 runs (5 atoms): 11 to 16 s each on 16 vCPUs (Intel Xeon).", "HSE06 relaxation of the host's own cell in our DFT code (5 atoms): 22 s on 8 vCPUs (Intel Xeon).", "DD-RSH-CAM single point, with a search for lower states, in our DFT code (50 atoms): 375 s on 8 vCPUs (Intel Xeon).", "DD-RSH-CAM relaxation, with a search for lower states, in our DFT code, 4 runs (50 atoms): 236 to 7,743 s each on 8 vCPUs (AMD EPYC, Intel Xeon).", "DD-RSH-CAM band edges of the host in our DFT code, 2 runs (5 atoms): 14 to 20 s each on 16 vCPUs (Intel Xeon).", "DD-RSH-CAM relaxation of the host's own cell in our DFT code (5 atoms): 43 s on 8 vCPUs (Intel Xeon).", "HSE06 single point of a reference in our DFT code, 2 runs (2 atoms): 21 to 79 s each on 8 vCPUs (AMD EPYC, Intel Xeon).", "r²SCAN+rVV10 single point, with a search for lower states, in our DFT code, 3 runs (50 atoms): 55 to 186 s each on 8 vCPUs (AMD EPYC, Intel Xeon).", "r²SCAN+rVV10 single point of a reference in our DFT code, 2 runs (2 atoms): 5 s each on 8 vCPUs (AMD EPYC, Intel Xeon)."]}